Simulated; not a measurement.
{"formula": "CeNi2As2", "space_group": "I4/mmm", "property": "magnetic ground state among collinear orders", "method": {"name": "r²SCAN", "program": "dft", "known_error": "On compounds of Ce, Yb and the actinides in our tests, it told rightly whether a magnet has a net moment or is an antiferromagnet in 29 of 41, and gave moments to 30 of 43 that have no magnetic order. Its competing phases and elements may have used any of our builds. Put on one zero, their energies agreed within 0.13 meV per atom in nine of ten, but about one magnetic run in fifty ended in another state."}, "notes": ["The moments are spins alone, and a site's is that within a sphere whose radius is about 0.4 of its atom's shortest bond.", "A real form can lie above another if it is made at high pressure or temperature. DFT can also misrank two forms, as r²SCAN puts rutile above anatase, and hcp Co above bcc.", "r²SCAN leaves the 4f electron of trivalent Ce at the Fermi level, which can make an insulator a metal. A partly filled 4f shell has several states in r²SCAN, and a calculation can end in one that is up to 0.1 eV per atom above the lowest.", "r²SCAN can give a metal moments that are too large, or that the real one lacks, and can choose the wrong order.", "The moment on Ce is the spin alone, without the orbital moment, which opposes the spin and is usually larger."], "caution": "Some of these results are doubtful; see the notes after them.", "structure": {"cell": {"a": 4.061, "c": 10.136}, "sites": [["Ce", "2a", 0, 0, 0], ["Ni", "4d", 0, 0.5, 0.25], ["As", "4e", 0, 0, 0.3662]], "relaxed_in": "r²SCAN", "starting_structure": "a calculated one from the Materials Project"}, "values": {"magnetic_order": "antiferromagnetic", "kind_of_order_is_decided_in_this_method": true, "net_moment_μB_per_formula_unit": 0.0, "site_moments_μB": {"Ce": [0.86, -0.86]}, "list_of_orders": [{"order": "the ground state's order (spins opposed in half of the Ce–Ce pairs at 4.05 Å, half at 5.73 Å and 1/4 at 5.84 Å)", "energy_meV_per_magnetic_atom": -4.8}, {"order": "spins opposed in half of the Ce–Ce pairs at 4.05 Å, half at 5.73 Å and half at 5.84 Å", "energy_meV_per_magnetic_atom": -4.7}, {"order": "spins opposed in all of the Ce–Ce pairs at 4.05 Å, none at 5.73 Å and half at 5.84 Å", "energy_meV_per_magnetic_atom": -3.2}, {"order": "parallel spins", "energy_meV_per_magnetic_atom": 0}]}, "measured": ["The measured magnetic order of its Ce atoms is antiferromagnetic, at low temperature (quoted by Cheng et al., arXiv:1909.04447, 2019).", "A real order can be non-collinear, or repeat over a longer distance than any of the few arrangements that are calculated."], "ground_state": {"method": "r²SCAN", "program": "dft", "energy_above_hull_meV_per_atom": 38}, "notes_on_the_results": {"notes": ["By their coarse meshes of k-points, the list's energies can be several meV off.", "The crystal lies 38 meV per atom above another structure of this formula, one from the Materials Project in space group P4/nmm.", "Spins are opposed in half of the Ce–Ce pairs at 4.06 Å and in half at 5.74 Å. The spins form (110) layers 2.9 Å apart, two up and two down.", "This is the lowest state found from seven collinear starts. The list's distances and energies, per Ce, are from rougher runs with fewer k-points, on the structure relaxed from parallel spins. With the two compared states relaxed and with the full k-points, this state lies 4.4 meV per Ce below parallel spins. The list leaves out further states, from +2.4 up."]}}